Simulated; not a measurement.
{"formula": "C2H6KN4O4P", "space_group": "Fdd2", "property": "lattice thermal conductivity", "of": {"temperature_K": 300}, "method": {"name": "the phonons' Boltzmann equation with three-phonon, four-phonon and isotope scattering, and wave-like tunnelling between branches, on forces from r²SCAN+rVV10", "program": "The DFT code, phono3py 4.13 and FourPhonon 1.3, with our own scripts for the force constants", "known_error": "In our tests near 300 K, some in PBEsol, crystals that were too anharmonic for this method or had imaginary modes came out at 0.3 to 4 times the measured value."}, "notes": ["The crystal is taken as perfectly ordered, and any mixing of its elements on one kind of site, as in a solid solution, would usually lower the conductivity, and greatly if their masses differ widely.", "An element's sites are numbered in the order in which the structure lists them.", "Wavevectors q are in the reciprocal axes of the conventional cell.", "The remaining notes are on the crystal's structure and ground state.", "The gap in r²SCAN+rVV10 is typically 20 to 30% too narrow, by our tests."], "caution": "Some of these results are doubtful; see the notes after them.", "values": {"conductivity_W_per_m_K": null}, "structure": {"cell": {"a": 10.336, "b": 12.542, "c": 10.842}, "sites": [["K", "8a", 0, 0, -0.0043], ["C", "16b", 0.0821, 0.1377, 0.7138], ["P", "8a", 0, 0, 0.3133], ["O", "16b", 0.0178, 0.3607, 0.28], ["O", "16b", 0.032, 0.1003, 0.245], ["N", "16b", 0.0981, 0.2987, 0.9497], ["N", "16b", 0.1219, 0.2288, 0.6562], ["H", "16b", 0.0281, 0.2941, 0.8848], ["H", "16b", 0.0669, 0.2939, 0.679], ["H", "16b", 0.1132, 0.4796, 0.2327]], "relaxed_in": "r²SCAN+rVV10", "starting_structure": "a calculated one from the Materials Project"}, "ground_state": {"method": "r²SCAN+rVV10", "program": "dft", "energy_above_hull_meV_per_atom": 30, "magnetic_order": "none"}, "notes_on_the_results": {"notes": ["The conductivity isn't settled, since the calculation gives its phonons a mean width of 10.4% of their frequencies, which is too wide for the method, whose limit is 8%. That width may be the method's error, since the crystal has stiff bonds, with phonons up to 3572 cm⁻¹, and where such bonds swing, as in a molecular ion, this method can overstate four-phonon scattering. Without four-phonon scattering, whose calculated rates are unsure once they are so high, the mean width would be 3.7%. The fitted force constants give no imaginary phonon.", "The solution itself came to 0.98 W/(m K), as a mean over directions. That and the figures below may be far off, and count as no values. In our tests, crystals that were too anharmonic mostly came out at 0.4 to 0.9 times their measured conductivities, but CuI at 4 times. The force constants were fitted to the forces in 70 randomly displaced supercells, with Born charges found by perturbation theory with r²SCAN.", "By direction, the solution came to 1.15 W/(m K) along a, 0.99 along b and 0.80 along c.", "The heat capacity is 1.97 MJ/(m³ K). In displacements as large as classical thermal motion's, the cubic forces are 14% of the harmonic ones. The strongest bonds set that figure, which says little of a loosely held atom. Over all the modes, most of which carry little heat, the phonons' widths are on average 10.4% of their frequencies, and would be 3.7% without four-phonon scattering. Four-phonon collisions make 32% of the scattering of those that carry the heat.", "Half of the heat is carried by phonons below 49 cm⁻¹, and nine tenths below 138, in a spectrum that reaches 3572 and whose widest gap runs from 1729 to 3263. Half is carried by free paths of over 3.8 nm, in modes that hold 0.86% of the heat capacity. Half is carried by phonons that are faster than 2.5 km/s, and half by those that live longer than 1.6 ps. These medians follow whichever modes still carry the heat, so more scattering can raise them.", "By frequency, in steps of 25 cm⁻¹ from zero, the shares of the heat are 13, 43, 19, 9, 5, 3, 2, 1, 0 and 1%, with 5% above 250. By branch, counted from the lowest at each wavevector, the first 6 carry 29, 24, 19, 6, 2 and 1%, and the other 102 together 19%.", "These are the 8 modes with the largest shares of the heat on this mesh of 180 wavevectors, each with its number of equivalent wavevectors, its frequency, speed and lifetime, and their joint share: branch 3 at q = (0, 1/3, 0), ×2, 50 cm⁻¹, 5.1 km/s, 3.5 ps, 6.0%; branch 1 at q = (1/5, 0, 0), ×2, 20 cm⁻¹, 3.0 km/s, 14 ps, 5.5%; branch 3 at q = (1/5, 0, 0), ×2, 31 cm⁻¹, 4.7 km/s, 4.6 ps, 4.2%; branch 2 at q = (0, 0, 1/3), ×2, 30 cm⁻¹, 2.5 km/s, 6.6 ps, 3.3%; branch 3 at q = (0, 0, 1/3), ×2, 44 cm⁻¹, 4.1 km/s, 2.4 ps, 3.1%; branch 1 at q = (0, 1/3, 1/3), ×4, 36 cm⁻¹, 2.7 km/s, 3.3 ps, 2.7%; branch 2 at q = (1/5, 1/3, 0), ×4, 32 cm⁻¹, 2.7 km/s, 3.5 ps, 2.7%; branch 4 at q = (1/5, 1/3, 1/3), ×8, 69 cm⁻¹, 3.4 km/s, 1.1 ps, 2.5%. The modes nearest Γ also stand for the longer waves that the mesh misses, so their shares, and those of the lowest frequencies, depend on the mesh. The four-phonon rates are sampled at random, so the lifetime and share of a mode that is scattered mostly that way can be far off.", "It would be 23% higher without four-phonon scattering, the same with one isotope of each element, and 1% higher by relaxation times. Tunnelling between modes gives 62% of it, or 0.61 W/(m K), which is left out of the shares of the heat above. Our own correction for the longest sound waves, which phono3py's mesh samples poorly, gives 6% of the conductivity. In grains of 100 nm, whose walls scatter every phonon, it is 0.95 W/(m K), or 97% as much. That includes 0.61 W/(m K) of tunnelling, which was calculated again with the walls' scattering added to the modes' widths. Of the heat in those grains, tunnelling aside, half is carried below 50 cm⁻¹ and nine tenths below 144, and the lowest three branches carry 69%. With tunnelling, the conductivity within such a grain is 1.10 W/(m K) along a, 0.97 along b and 0.78 along c. Tunnelling isn't calculated again for the mean values without four-phonon scattering and with one isotope of each element, but is held at 0.61 W/(m K).", "By the fitted force constants, the lowest optical mode at Γ is 56 cm⁻¹, with 69% of its kinetic energy on O (45% on O2 and 24% on O1) and 11% on P; and the lowest mode of the waves that double the cell, at the zone-boundary point q = (0, 1, 0), is 31 cm⁻¹, with 41% of its kinetic energy on O (32% on O2), 25% on N (15% on N2 and 10% on N1) and 21% on P. Under 40 cm⁻¹ the fit can be off by tens of cm⁻¹, and can hide a weak instability. A mode can be low because its atoms are heavy, so these shares needn't show which atom is held most loosely.", "At 300 K its phonons are strongly damped. Heat then also shifts their frequencies, which is left out, and can change the value by a third or more. The widths and the four-phonon share may be too high, and the conductivity too low, since the crystal has stiff bonds, with phonons up to 3572 cm⁻¹, and where such bonds swing, as in a molecular ion, this method can overstate four-phonon scattering. Hydrogen's zero-point motion is large, and its effect on the force constants is left out. In our test, r²SCAN gave LiH 1.5 times its measured conductivity, and NaH 3 times a pressed pellet's.", "A separate calculation of its harmonic spectrum, by frozen waves, found no imaginary mode at its own wavevectors."]}, "run_times": {"this_property": ["Drawing of randomly displaced supercells: 4 s on 4 vCPUs (AMD EPYC).", "r²SCAN+rVV10 single point, 74 runs: from 7 s (108 atoms, 4 k-points) to 24 s (180 atoms, 6 k-points) on 16 vCPUs, summing to 16 min.", "r²SCAN DFPT permittivity and Born charges with their ground state (36 atoms, 3×3×3 k-mesh, further k-points of its own for the field's response): 13 s on 16 vCPUs (AMD EPYC).", "phono3py and FourPhonon, phonon Boltzmann transport with three-phonon scattering and randomly sampled four-phonon processes, after a fit of force constants to given forces (36 atoms, 180 three-phonon q-points): 19 min on 16 vCPUs (AMD EPYC).", "Together these used 9.4 vCPU-hours."]}}